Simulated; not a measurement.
{"formula": "MoCoIr2", "space_group": "Amm2", "property": "electric field gradients and quadrupole couplings", "method": {"name": "r²SCAN", "program": "dft", "known_error": "These runs use the DFT code's usual PAW data, as the ground state did."}, "notes": ["The gradients are for atoms at rest. Vzz is the tensor's principal value of largest size. A coupling is the size of eQVzz/h, for the isotope's tabulated quadrupole moment Q (Stone, IAEA, INDC(NDS)-0833, 2021). A site's number counts its element's sites in the structure's order.", "Spin–orbit coupling is left out, which can move the gradients at and beside Ir. In our tests it moved some heavy elements' by next to nothing, and Bi's in Bi₂Se₃ by over half.", "The gradients are those of the magnetic state, whose order, uneven filling of the orbitals or slight distortion can give a site a gradient or an asymmetry that the structure's symmetry forbids. Where it makes a site's atoms differ, the largest is given. An NQR line leaves out the hyperfine field of that order, which would split it.", "The remaining notes are on the crystal's structure and ground state.", "r²SCAN puts the magnetic metals Cr, Fe and Co too low in energy beside many of their compounds, so one that has been made can seem unstable, most of all where that element is among its competing phases.", "r²SCAN can give a metal moments that are too large, or that the real one lacks, and can choose the wrong order."], "caution": "Some of these results are doubtful; see the notes after them.", "structure": {"cell": {"a": 4.307, "b": 5.437, "c": 9.343}, "sites": [["Mo", "2a", 0, 0, 0], ["Mo", "2b", 0.5, 0, 0.3296], ["Co", "4d", 0, 0.2479, 0.2485], ["Ir", "2a", 0, 0, 0.4976], ["Ir", "2b", 0.5, 0, 0.8333], ["Ir", "4e", 0.5, 0.2501, 0.5893]], "relaxed_in": "r²SCAN", "starting_structure": "a calculated one from the Open Quantum Materials Database"}, "values": {"sites": {"Mo1": {"Vzz_1e21_V_per_m2": -5.96, "asymmetry": 0.55, "isotope": "95Mo", "quadrupole_coupling_size_MHz": 3.17, "highest_NQR_line_MHz": 0.902}, "Mo2": {"Vzz_1e21_V_per_m2": 0.99, "asymmetry": 0.63, "isotope": "95Mo", "quadrupole_coupling_size_MHz": 0.528, "highest_NQR_line_MHz": 0.149}, "Co": {"Vzz_1e21_V_per_m2": -2.17, "asymmetry": 0.48, "isotope": "59Co", "quadrupole_coupling_size_MHz": 22.1, "highest_NQR_line_MHz": 4.62}, "Ir1": {"Vzz_1e21_V_per_m2": -9.12, "asymmetry": 0.15, "Vzz_axis": "along a", "isotope": "191Ir", "quadrupole_coupling_size_MHz": 180, "highest_NQR_line_MHz": 90.3}, "Ir2": {"Vzz_1e21_V_per_m2": -3.39, "asymmetry": 0.05, "Vzz_axis": "along b (towards a neighbouring Mo)", "isotope": "191Ir", "quadrupole_coupling_size_MHz": 66.9, "highest_NQR_line_MHz": 33.5}, "Ir3": {"Vzz_1e21_V_per_m2": -3.72, "asymmetry": 0.68, "Vzz_axis": "along a", "isotope": "191Ir", "quadrupole_coupling_size_MHz": 73.4, "highest_NQR_line_MHz": 39.5}}}, "ground_state": {"method": "r²SCAN", "program": "dft", "energy_above_hull_meV_per_atom": 43, "magnetic_order": "antiferromagnetic"}, "notes_on_the_results": {"notes": ["At Ir2, a coarser mesh of k-points changes the gradient by 9%.", "At Ir3, a coarser mesh of k-points changes the gradient by 5%.", "By Löwdin's projections in the DFT code, Ir1's d orbitals hold 7.91 electrons, and dxy + dx²−y² − (dxz + dyz)/2 − dz² is +0.08, with z along the axis of Vzz; Ir2's d orbitals hold 7.92 electrons, and dxy + dx²−y² − (dxz + dyz)/2 − dz² is −0.02, with z along the axis of Vzz; Ir3's d orbitals hold 7.87 electrons, and dxy + dx²−y² − (dxz + dyz)/2 − dz² is −0.03, with z along the axis of Vzz. These counts move charge from anions to cations, so they compare only between sites with like neighbours, and to about 0.03 electron. A positive imbalance makes Vzz more positive, but uneven p orbitals, which aren't counted, often outweigh it.", "The gradient at Ir1, Ir2 and Ir3 is less sure than the known error says.", "At Mo1, Mo2 and Co, a coarser mesh of k-points may change the gradient by up to a quarter, or by 0.04 × 10²¹ V/m² where it is small."]}, "run_times": {"this_property": ["r²SCAN single point with electric field gradients (16 atoms, 880 k-points, spin-polarised): 98 s on 16 vCPUs (Intel Xeon).", "r²SCAN single point with electric field gradients on a coarser k-mesh as a check (16 atoms, 392 k-points, spin-polarised): 75 s on 16 vCPUs (Intel Xeon).", "r²SCAN single point (16 atoms, 432 k-points, spin-polarised): 2.1 min on 16 vCPUs (Intel Xeon).", "Together these used 79 vCPU-minutes."]}}